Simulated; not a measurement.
{"formula": "Bi3Al5O12", "space_group": "Ia-3d", "property": "point defect", "of": {"defect": "Sn on Bi's site"}, "method": {"name": "HSE06 supercell at one k-point, with the atoms held where r²SCAN left them after a search in PBEsol, and corrected for its size", "program": "VASP 6.6.1, with our DFT code for the band gap and the permittivities, and pydefect 0.10.1 for the correction"}, "notes": ["Charges from +1 to −1 were calculated, in a supercell of 80 atoms whose images lie 10.6 Å apart. There, at one mean-value k-point, away from Γ, VASP relaxed nine defect structures with PBEsol, and then, with r²SCAN, the best at each charge that the defect held. A relaxation stops, often at its first step in the second functional, once it is predicted to gain under 4 meV more in the first or 8 meV in the second, and that gain is counted. One that runs out of steps may have up to 50 meV left. The size correction (after Kumagai and Oba) uses a static permittivity of 35.", "Only the nearest neighbours are listed, so longer bonds may be left out.", "In such a compound of Bi, HSE06's gap may be too wide as well as too narrow, and the levels' depths err with it.", "The remaining notes are on the crystal's structure and ground state.", "With spin–orbit coupling a gap in r²SCAN is usually too narrow, so it needn't be nearer the real one than the gap without."], "caution": "The crystal's structure or ground state is in some doubt; see the notes after the results.", "values": {"host_band_gap_eV": 4.36, "stable_charges": [1, -1], "transition_levels": [{"charges": "+1/-1", "above_valence_band_eV": 2.29, "below_conduction_band_eV": 2.07}]}, "structure": {"cell": {"a": 12.269}, "sites": [["Bi", "24c", 0.125, 0, 0.25], ["Al", "16a", 0, 0, 0], ["Al", "24d", 0.375, 0, 0.25], ["O", "96h", 0.0343, 0.0464, 0.6468]], "relaxed_in": "r²SCAN", "starting_structure": "a calculated one from the Alexandria database"}, "ground_state": {"method": "r²SCAN", "program": "our DFT code", "energy_above_hull_meV_per_atom": 59, "magnetic_order": "none"}, "notes_on_the_results": {"notes": ["VASP then ran HSE06 on three of the defect's structures and on the perfect cell, with the atoms held. Those are the states that were stable in r²SCAN or might become so, and the hybrid hasn't tested any other charge. The valence-band top is the perfect cell's highest level, moved by r²SCAN's step from its k-point to the true top, and the gap of 4.4 eV is HSE06's by our DFT code. These values leave out spin–orbit coupling, which narrows the ground state's gap by 0.53 eV.", "As the Fermi level rises through the gap, the defect's charge goes from +1 to −1. (+1/−1) lies 2.29 eV above the valence-band top and 2.07 eV below the conduction-band bottom. It takes more than one electron at once (negative U), and there the charge 0 lies 0.19 eV higher.", "Counting from the valence-band top, the study from r²SCAN's energies, in the same gap, has (+1/−1) at 2.33 eV.", "At a charge of −1, it has 8 O at 2.46 to 2.63 Å, where Bi had 8 O at 2.40 to 2.55 Å. At a charge of +1, it has 8 O at 2.15 to 2.66 Å, where Bi had 8 O at 2.40 to 2.55 Å.", "The remaining notes are on the crystal's structure and ground state.", "The ground state's band edges weren't searched for again with spin–orbit coupling, so its gap with that may be too wide.", "Without spin–orbit coupling, a wide gap in r²SCAN of an oxide of Bi is typically within about 10% of the measured edge of absorption."], "on_the_method": {"known_error": "Twenty donors' levels were 0.13 eV from measured ones on average, but the eight deeper than 0.1 eV were 0.3 off and the worst 1.2."}}, "run_times": {"this_property": ["Our DFT code, r²SCAN single point (80 atoms, 3×3×3 k-mesh): 10 s on 16 vCPUs (AMD EPYC).", "Our DFT code, HSE06 single point (80 atoms, 2×2×2 k-mesh): 2.2 min on 32 vCPUs (AMD EPYC).", "Our DFT code, r²SCAN single point with band energies (80 atoms, 3×3×3 k-mesh, bands at 4 k-points): 12 s on 16 vCPUs (AMD EPYC).", "Our DFT code, r²SCAN DFPT Γ-point phonons, permittivity and Born charges with their ground state (80 atoms, 3×3×3 k-mesh, further k-points of its own for the field's response): 4.6 min on 16 vCPUs (AMD EPYC).", "pydefect, finite-size charge corrections, 10 runs: 2 to 3 s each on 4 vCPUs, summing to 23 s.", "Its runs, timed or not, include those on the perfect crystal, and the semilocal search for the defect's structures."]}}